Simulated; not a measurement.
{"property": "adsorption energy", "adsorbate": "Hf(OMe)4", "adsorbate_name": "tetramethoxohafnium", "adsorbate_formula": "C4H12HfO4", "surface": "bare Cu(111)", "series": ["Adsorption of compounds of Hf on bare Cu(111), changing the ligands", "Adsorption of the compounds M(OMe)4 on bare Cu(111), changing the central atom M", "Adsorption of Hf(OMe)4 on the close-packed faces of bare metals, changing the metal", "Adsorption of Hf(OMe)4 on the metals, nitrides and oxides that meet in selective deposition, changing the surface"], "definition": "The energy of the slab with one adsorbate, less those of the relaxed clean slab and the free adsorbate, so that a negative one means binding. It has no zero-point, thermal or spin–orbit term.", "method": "Plane-wave PAW DFT, with a dipole correction and Gaussian smearing of 0.2 eV, extrapolated to none. r²SCAN+rVV10 relaxed the slabs at a cutoff of 570 eV with a shifted 2×2 mesh, and their energies are single points with a shifted 4×4 mesh. rev-vdW-DF2 and vdW-DF2 each relaxed the lowest structure and its references again, with no search of its own (so a looser form may be lower in it) and with the slab scaled to its own lattice, at 510 eV (570 for vdW-DF2). The free adsorbate is in a box, at Γ with 0.01 eV of smearing, relaxed from a conformer that the learned potential OrbMol chose. The DFT code's cutoffs are the middle of a smooth edge, and its single points have its search for lower electronic states. The slab's runs have no spin.", "slab": "The slab was cut from the bulk crystal, with 4 atomic layers. The lowest 2 are held at the bulk's places. Its cell has 64 Cu, and one adsorbate on one side, which is 1.14 per nm².", "search": "The learned potential PET-MAD with D3 and another learned potential proposed poses from 240 starts and 48 further moves. DFT took a few steps in 10 trials, and went on to relax 4. The search was for the whole molecule, and didn't look for its reactions, whose products may lie much lower. Starts were put in contact, so a barrier may lie between the gas and a structure here.", "known_errors": "Against 16 measured energies of NH₃ and small organic molecules on Cu, Ag, Au and Pt, r²SCAN+rVV10 failed our check. It missed them by 0.22 eV on average (31% of their mean), always binding too strongly, and changes between like cases by 0.22 eV (42%). The other methods' errors in the energies were 11% in rev-vdW-DF2, 34% in vdW-DF2 and 55% in RPBE (4 cases). None of those adsorbates had Hf. Against the RPA on its own structures, on Cu, Ru, Mo and TiN, r²SCAN+rVV10 bound molecules more strongly by 0.42 eV on average (44%, in 38 cases), and atoms and radicals by 0.45 eV (12%, in 17). rev-vdW-DF2 did so by 21% and 13%. In 70 random cases, two searches that were at least as thorough as this one differed by over 0.05 eV in five (by up to 1.2 eV, or about 50%), and in a sixth only one of them found a minimum with the molecule whole. So a lower structure is missed in a few per cent or more. In 25 cases, 1.3 to 2 times the area moved the energy by 0.02 eV on average (1%), and 0.19 at most. On ten metallic faces two more held layers moved CO's and O's energies by 0.06 eV on average (2%), and by 0.13 at most.", "notes": ["The energies count from a single molecule, but its vapour can be largely dimers or larger clusters, from which it would bind less strongly."], "adsorption_energy_eV": {"r²SCAN+rVV10": -1.42, "rev-vdW-DF2": -0.96, "vdW-DF2": -0.52}, "agreement": "The 3 functionals agree on the sign. They span 0.90 eV, or 63% of r²SCAN+rVV10's value.", "log10_of_the_desorption_rate_per_s": {"about": "Only an estimate, which takes the binding energy for the barrier. Its prefactor of 1e16 per second is assumed, and could be off by two or three powers of ten. Each 0.1 eV of error in the energy is about another, and r²SCAN+rVV10 mostly binds too strongly, so the true rate is probably higher, and may lie outside the range. A reaction may come first.", "150 °C": {"r²SCAN+rVV10": -1, "range_over_the_functionals": [-1, 10]}, "300 °C": {"r²SCAN+rVV10": 4, "range_over_the_functionals": [4, 11]}}, "in_r²SCAN+rVV10": {"geometry": {"about": "A bond here is a distance within 0.4 Å of the sum of two covalent radii, or 0.3 Å with H.", "binding": "Its Hf is bonded to 2 Cu of the surface; 2 of its O are each bonded to 1 Cu of the surface.", "bonds_to_the_surface": {"adsorbate Hf (which had bonds to 4 O) to surface Cu": {"ang": [2.81, 3.12], "bond_index_ICOBI": [0.24, 0.13]}, "adsorbate O (which had bonds to 1 C and 1 Hf) to surface Cu": {"ang": [2.02, 2.02], "bond_index_ICOBI": [0.15, 0.15]}}, "height_of_its_lowest_O_over_the_outermost_Cu_ang": 2.14, "its_most_changed_bonds_free_and_adsorbed_ang": {"Hf–O": [[1.916, 2.058], [1.916, 2.053], [1.916, 1.939], [1.916, 1.895]], "C–O": [[1.391, 1.419], [1.392, 1.42], [1.392, 1.409], [1.391, 1.399]]}, "largest_move_in_the_slab_but_for_H_ang": {"Cu": 0.14}, "shortest_distance_to_its_periodic_images_ang": 3.51}, "parts_of_the_energy_eV": {"straining_the_slab": 0.14, "straining_the_adsorbate": 1.27, "between_its_periodic_images_without_the_slab": -0.03, "joining_the_two_in_those_shapes": -2.8}, "rVV10's_term_within_the_whole_eV": -0.81, "bader_charges_e": {"net_on_the_adsorbate's_atoms": -0.07, "at_its_closest_bonds_before_and_after": {"adsorbate O (which had bonds to 1 C and 1 Hf)": [-1.27, -1.23], "adsorbate Hf (which had bonds to 4 O)": [2.65, 2.55], "surface Cu": [-0.03, -0.27]}}, "dipole_of_the_free_adsorbate_debye": 0.01, "work_function_clean_and_covered_eV": [4.93, 4.19], "d_band_centre_of_the_clean_site_from_the_fermi_level_eV": {"Cu": -2.6}, "other_relaxed_structures": [{"binding": "Its Hf is bonded to 2 Cu of the surface; 1 of its O is bonded to 1 Cu of the surface; 1 of its O is bonded to 2 Cu of the surface.", "closest_bonds": ["adsorbate Hf (which had bonds to 4 O) to surface Cu, 2.69 Å", "adsorbate O (which had bonds to 1 C and 1 Hf) to surface Cu, 2.03 Å"], "energy_from_the_same_zero_eV": -1.38}, {"binding": "Its Hf is bonded to 1 Cu of the surface; 3 of its O are each bonded to 1 Cu of the surface.", "closest_bonds": ["adsorbate Hf (which had bonds to 4 O) to surface Cu, 2.66 Å", "adsorbate O (which had bonds to 1 C and 1 Hf) to surface Cu, 2.16 Å"], "energy_from_the_same_zero_eV": -1.37}], "structure": {"about": "In Å, from the slab's nearest atom, with z along the outward normal.", "cell_ang": [[10.07, 0.0, 0.0], [-5.035, 8.721, 0.0], [0.0, 0.0, 30.0]], "adsorbate": ["Hf 2.07 0.71 2.43", "C -0.98 -0.04 2.86", "O 0.14 0.16 2.01", "H -0.72 0.23 3.89", "H -1.82 0.59 2.52", "H -1.30 -1.09 2.82", "C 3.54 -2.03 3.42", "O 2.92 -0.79 3.22", "H 4.46 -2.09 2.83", "H 3.79 -2.15 4.48", "H 2.88 -2.84 3.12", "C 0.81 2.99 3.99", "O 1.48 1.76 3.95", "H 1.37 3.78 3.47", "H 0.67 3.30 5.04", "H -0.18 2.92 3.52", "C 4.29 2.93 2.86", "O 3.52 2.11 2.00", "H 4.22 3.98 2.54", "H 3.93 2.84 3.89", "H 5.35 2.63 2.82"], "nearest_atoms_of_the_slab": ["Cu 0.00 0.00 0.00", "Cu 3.76 2.17 -0.01", "Cu 2.52 -0.03 -0.25", "Cu -2.55 -0.01 -0.16", "Cu 5.03 4.38 -0.16", "Cu 3.77 -2.19 -0.14", "Cu 1.24 2.19 -0.19", "Cu 6.30 2.18 -0.16", "Cu -1.28 -2.19 -0.15", "Cu -1.28 2.21 -0.16", "Cu 2.50 4.38 -0.15", "Cu 5.03 -0.02 -0.15", "Cu 1.26 -2.20 -0.14", "Cu 6.28 -2.18 -0.14", "Cu 2.51 -4.36 -0.14", "Cu 5.02 -4.36 -0.14"]}}, "as_the_other_functionals_relaxed_it": {"rev-vdW-DF2": {"lattice_longer_by_percent": 1.3, "bond_from_its_Hf_to_Cu_ang": 2.86}, "vdW-DF2": {"lattice_longer_by_percent": 5.4, "binding": "Its Hf is bonded to 1 Cu of the surface; 2 of its O are each bonded to 1 Cu of the surface.", "bond_from_its_Hf_to_Cu_ang": 3.04}}, "orbital_levels_from_the_vacuum_eV": {"about": "An empty level within 1.2 eV of the vacuum is left out.", "r²SCAN+rVV10": {"free_adsorbate": {"highest_filled": -6.27}}}, "runs_below": "They are those on the slab with its adsorbate, and any that ran out of memory. The references' had like inputs, and are left out with their warnings. The first steps were stopped after six on purpose, which the DFT code can call a failure.", "run_times": ["run in the DFT code that needed more memory: 59 s on 8 vCPUs (AMD EPYC).", "relaxations with a learned potential, and not DFT (85 atoms): 38 s on one shared H100.", "search for poses with the learned potential PET-MAD-S 1.6.0 and D3 (85 atoms): 1,119 s on 16 vCPUs (AMD EPYC).", "r²SCAN+rVV10 first steps from several poses in the DFT code, 3 runs (85 atoms): 599 to 775 s each on 8 vCPUs (AMD EPYC, Intel Xeon).", "r²SCAN+rVV10 relaxation, 4 runs (85 atoms): 73 to 896 s each on 8 vCPUs (AMD EPYC).", "r²SCAN+rVV10 single point, 3 runs (85 atoms): 389 to 880 s each on 16 vCPUs (AMD EPYC).", "rev-vdW-DF2 relaxation (85 atoms): 611 s on 8 vCPUs (AMD EPYC).", "rev-vdW-DF2 single point (85 atoms): 137 s on 16 vCPUs (AMD EPYC).", "vdW-DF2 relaxation (85 atoms): 903 s on 8 vCPUs (AMD EPYC).", "vdW-DF2 single point (85 atoms): 184 s on 16 vCPUs (AMD EPYC)."]}